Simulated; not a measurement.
{"title": "On bare bixbyite In₂O₃(111), BF₃ converts the oxide: one In atom leaves with F ligands, and the rest of the reagent stays", "sort": "conversion", "process": "A model of a step in thermal atomic layer etching. Materials and reagents are varied systematically, so this pair needn't be a known or workable etch.", "surface": "bare bixbyite In₂O₃(111). The reacting atom is one of the top In atoms, chosen for its low coordination. It starts with 5 O as neighbours.", "notation": "Each energy is that of its equation's right side less the left, so it's negative where energy is released. What isn't in square brackets is a gas.", "series": [{"series": "On oxides, BF₃ converts the oxide: a metal atom leaves with F ligands, and the rest of the reagent stays", "what_changes": "the surface", "here": "bare bixbyite In₂O₃(111)"}, {"series": "On the (111) face of a bixbyite oxide, BF₃ converts the oxide: a metal atom leaves with F ligands, and the rest of the reagent stays", "what_changes": "the compound", "here": "In₂O₃"}, {"series": "On bare bixbyite In₂O₃(111), a reagent converts the oxide: one In atom leaves with F ligands, and the rest of the reagent stays", "what_changes": "the reagent", "here": "BF₃"}], "method": {"slab": "The slab was cut from the bulk crystal, with 3 trilayers, of which the lowest is held. Its back is bare and relaxed. For this record DFT relaxed all but the 40 held atoms of the slab's 120 (In₄₈O₇₂), in a periodic cell of 14.32 by 14.32 Å at 120° (1.78 nm²) that is 27.5 Å high.", "dft": "Plane-wave PAW DFT in our DFT code, with a cutoff of 570 eV (around which the plane waves fade out), the Γ point alone, Gaussian smearing of 0.02 eV and a dipole correction. Each gas is one molecule in a box, at the same cutoff. Structures were converged on r²SCAN+rVV10's own forces, to 0.03 eV/Å unless a doubt says otherwise, by our optimiser, in which a learned potential only chooses the next point. Each energy is then a single point with a search for lower electronic states, magnetic ones included. The values in HSE06-D3(BJ), rev-vdW-DF2, RPBE and ωB97M-V are such single points on r²SCAN+rVV10's structures, and not those methods' own minima or saddles. RPBE has no dispersion term, so can put a state that dispersion binds, as it does a large adsorbed molecule, far too high.", "search": "Each changed surface was searched with the potential PET-MAD-S 1.6, learned from r²SCAN without spin, with D3(BJ) added, in 432 relaxations from random starts, short hot dynamics, ligands placed anew and hops of anions. Only forms in which every ligand is whole and bonded to some metal atom or the new centre, and no other metal atom has moved by over 1.6 Å, were counted. Those counts include a deeper search, from new starts and with more moves of anions, for the surface with 1 B in place of its In atom. Molecules' shapes and spins were searched with the learned potential OrbMol-v2. DFT relaxed the lowest one or few of each, and its own lowest is given. A lower form may exist."}, "known_errors": ["This sort of step hasn't been checked against measurements on surfaces.", "A search with twice the effort and another seed led DFT to a form of one of the changed surfaces over 0.1 eV lower in 11 of 46 repeated cases (by up to 1.33 eV). Those repeats were made without any deeper search. On halides, slabs with 1.5 to 2.1 times the atoms changed 12 cases' energies by 0.076 eV on average (2.1% of their mean size), and by at most 0.22. VASP, on the same structures and where it found the same total moments, changed 26 cases' energies by 0.035 eV on average (1.3% of their mean size), and by at most 0.18. A finer k-mesh changed 24 cases' energies by 0.007 eV on average (0.2% of their mean size), and by at most 0.08.", "With two or more ligands on the atom, one search alone can miss a far lower form. ", "Molecules and crystals passed our check of the changes between like cases, against measured or tabulated enthalpies, which include the vibrations that these energies lack. r²SCAN+rVV10's mean errors, with their shares of the enthalpies' mean size, were 0.17 eV (5%) for 19 sublimations of halides, 0.10 eV (9%) for 13 gaseous dimers and adducts, 0.31 eV (33%) for 9 gas reactions that each exchange two to four F for Cl (half of it from InF₃ alone) and 0.33 eV (35%) for 4 reactions that form gaseous acetylacetonates. In the first two groups its values mostly lie above the enthalpies. On r²SCAN+rVV10's structures the four shares were 4, 8, 50 and 52% in HSE06-D3(BJ); 11, 10, 39 and 46% in rev-vdW-DF2; 43, 42, 41 and 53% in RPBE; 4, 5, 35 and 24% in ωB97M-V.", "Energies are electronic ones, extrapolated to no smearing, with no zero-point, thermal or entropy terms and no spin–orbit coupling. They hold for this slab and coverage, and the slab's size wasn't varied for this case.", "These are differences between minima. No barrier was calculated, nor any decomposition of the ligands, and each gas is the one written molecule, though some would condense or form larger ones.", "A conversion counts from the free reagent and the bare surface, so it includes the binding of all that stays. The merely adsorbed reagent may lie far lower, so a negative value doesn't show that the oxide is etched."], "values": [{"quantity": "energy of the conversion", "definition": "[the starting surface] + BF₃ → [the surface with 1 B in place of its In atom] + InF₃", "eV": {"r²SCAN+rVV10": 3.83, "HSE06-D3(BJ)": 3.81, "rev-vdW-DF2": 3.42, "RPBE": 3.01}, "agreement": "The 3 methods with dispersion agree on the sign, and span 0.41 eV, or 11% of r²SCAN+rVV10's value. RPBE, without dispersion, has the same sign as r²SCAN+rVV10."}], "states": {"about": "All of these are r²SCAN+rVV10's, unless a key names another method. An atom's number is its place in the cell, and a bonded neighbour is any atom within about 1.3 times the sum of the covalent radii. A slab's gap and edges are those of the whole thin slab at its k-points, surface states and underside included, so they aren't the material's own. Where a molecule has no bound empty level, its LUMO is a state of its box. The dipole is the whole cell's, and is positive where its positive end is on top. Numbers differ from state to state. Positions are those of the reacting atom, its ligands and their bonded neighbours, or of the atoms around a vacancy, with the vacuum along +z.", "each": [{"state": "the starting surface", "formula": "In₄₈O₇₂", "bonded_neighbours_Å": {"In107": "O116 2.10, O78 2.13, O109 2.13, O110 2.15, O89 2.30"}, "bonds_that_tie_it_to_the_surface_Å": {"In107": [2.1, 2.13, 2.13, 2.15, 2.3]}, "bader_charges_e": {"In107": 1.91}, "gap_eV": {"r²SCAN+rVV10": 1.42, "HSE06-D3(BJ)": 2.39}, "band_edges_from_the_vacuum_eV": {"r²SCAN+rVV10": {"highest_filled": -6.51, "lowest_empty": -5.09}, "HSE06-D3(BJ)": {"highest_filled": -7.19, "lowest_empty": -4.8}}, "dipole_e_Å": 0.0, "positions_Å": "O78 5.51 3.12 10.99; O89 3.23 4.23 12.35; In107 5.17 3.21 13.09; O109 6.97 2.15 13.48; O110 5.53 5.29 13.48; O116 3.66 1.83 13.58"}, {"state": "BF₃", "formula": "BF₃", "bonded_neighbours_Å": {"B1": "F3 1.31, F2 1.31, F4 1.31"}, "bader_charges_e": {"B1": 2.51, "F4": -0.84}}, {"state": "the surface with 1 B in place of its In atom", "formula": "In₄₇BO₇₂", "bonded_neighbours_Å": {"B120": "O115 1.35, O108 1.41, O78 1.43"}, "bonds_that_tie_it_to_the_surface_Å": {"B120": [1.35, 1.41, 1.43]}, "bader_charges_e": {"B120": 2.41}, "gap_eV": {"r²SCAN+rVV10": 0.98, "HSE06-D3(BJ)": 1.93}, "band_edges_from_the_vacuum_eV": {"r²SCAN+rVV10": {"highest_filled": -6.11, "lowest_empty": -5.13}, "HSE06-D3(BJ)": {"highest_filled": -6.78, "lowest_empty": -4.85}}, "dipole_e_Å": -0.13, "positions_Å": "O78 5.56 3.06 11.19; O108 6.75 2.15 13.09; O115 4.36 1.81 12.86; B120 5.52 2.40 12.46"}, {"state": "InF₃", "formula": "InF₃", "bonded_neighbours_Å": {"In1": "F4 1.92, F3 1.92, F2 1.92"}, "bader_charges_e": {"In1": 2.05, "F2": -0.68, "F3": -0.68, "F4": -0.68}, "homo_lumo_gap_eV": {"r²SCAN+rVV10": 5.51, "HSE06-D3(BJ)": 6.92}, "positions_Å": "In1 8.19 8.15 8.05; F2 9.16 8.44 6.41; F3 6.85 6.77 8.14; F4 8.56 9.23 9.59"}]}, "run_times": ["r²SCAN+rVV10 relaxation in our DFT code, with the learned potential PET-MAD choosing the steps, 2 runs (120 atoms): 43 to 77 s each on 16 vCPUs (AMD EPYC).", "r²SCAN+rVV10 single point in our DFT code, with a search for lower electronic states, 2 runs (120 atoms): 70 to 115 s each on 16 vCPUs (AMD EPYC).", "search for low forms with the learned potential PET-MAD and D3(BJ), 3 runs (120 to 122 atoms): 1,758 to 2,946 s each on 16 vCPUs (AMD EPYC).", "search for low forms with the learned potential PET-MAD and D3(BJ), 2 runs (120 to 122 atoms): 1,525 to 2,192 s each on 32 vCPUs (AMD EPYC).", "rev-vdW-DF2 single point in our DFT code, with a search for lower electronic states, 2 runs (120 atoms): 56 to 92 s each on 16 vCPUs (AMD EPYC).", "RPBE single point in our DFT code, with a search for lower electronic states, 2 runs (120 atoms): 35 to 76 s each on 16 vCPUs (AMD EPYC).", "HSE06-D3(BJ) single point in our DFT code, with a search for lower electronic states, 2 runs (120 atoms): 15 to 19 s each on one H100.", "ωB97M-V single point in our DFT code, with a search for lower electronic states (120 atoms): 31 s on one H200.", "search for a molecule's low forms with the learned potential OrbMol-v2, 2 runs (4 atoms): 14 to 20 s each on 8 vCPUs (AMD EPYC).", "r²SCAN+rVV10 relaxation of a molecule in our DFT code, with the learned potential OrbMol-v2 choosing the steps, 2 runs (4 atoms): 15 to 20 s each on 16 vCPUs (AMD EPYC).", "r²SCAN+rVV10 single point of a molecule in our DFT code, with a search for lower electronic states, 2 runs (4 atoms): 28 to 34 s each on 8 vCPUs (AMD EPYC).", "rev-vdW-DF2 single point of a molecule in our DFT code, with a search for lower electronic states, 2 runs (4 atoms): 20 to 21 s each on 8 vCPUs (AMD EPYC).", "RPBE single point of a molecule in our DFT code, with a search for lower electronic states, 2 runs (4 atoms): 10 to 11 s each on 8 vCPUs (AMD EPYC).", "HSE06-D3(BJ) single point of a molecule in our DFT code, with a search for lower electronic states, 2 runs (4 atoms): 23 s each on 8 vCPUs (AMD EPYC).", "ωB97M-V single point of a molecule in our DFT code, with a search for lower electronic states, 2 runs (4 atoms): 58 to 79 s each on 8 vCPUs (AMD EPYC)."]}